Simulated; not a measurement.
{"material": "amorphous SiO₂/largely crystalline HfO₂ with an oxide layer of 75% La and 25% Ba", "family": "dipole layers between amorphous silica and largely crystalline hafnia", "design": {"dopant": "La", "codopant": "Ba", "share": 25}, "added_cations_1e14_per_cm2": {"Ba": 1.81, "La": 5.44}, "method": "Learned potentials made this structure. NEP89 quenched the two films, and PET-MAD relaxed them, and then, with every mass set to 25 u, melted the middle of the stack at 5000 K, held it at 3200 K for 4.5 ps, cooled it to 1400 K in 9 ps and then to 100 K, and relaxed it. r²SCAN at 500 eV (PAW, Γ point, dipole correction) then relaxed it for up to 12 steps, towards 0.12 eV/Å. Atoms tagged 0 stayed where the potentials put them, and those tagged 2 moved as one body. The undoped stacks' and crystalline oxides' values were calculated beforehand in the DFT code, with the same PAW files. A threshold shift is the vacuum step of a blank, which is the same stack with a layer of HfO₂, less this stack's.", "check_against_measurements": "This method missed its check: for six elements, differences between mean shifts were 0.32 V off, where 0.25 was allowed and predicting no change gives 0.44. That supports a large change's direction, and not its size. The other quantities are unchecked. No measured shift was compared for Ba.", "limits": "There is no silicon channel, gate metal or fixed charge, and the layer was put at the interface by hand. The potentials have no explicit long-range electrostatics. PET-MAD's energies favour large dipoles more than r²SCAN's do, so it probably exaggerates differences between layers. The slab's free faces can set its gap. The melt's height is fixed by an assumed volume for each oxide, which the added thickness mostly repeats.", "note": "This is one small glass. Its step scatters from glass to glass by 0.6 to 1.2 V, depending on the layer, so only the mean of many is a prediction. A state's shares are as the DFT code divides it among the atoms, and another division would give other shares.", "zero_of_the_shifts": "The blank only adds HfO₂ to HfO₂, which should shift nothing, yet its vacuum step lies 0.26 ± 0.05 V from that of the stack with no layer, for an unknown cause. So the zero of these shifts is unsure by about that much, and those from the blank were mostly more negative than the measured ones.", "threshold_shift_of_all_cells_V": {"mean": -0.888, "standard_error": 0.074, "cells": 128, "mean_from_the_stack_with_no_layer": -0.624}, "r2SCAN": {"vacuum_step_hafnia_less_silica_eV": -1.022, "slab_gap_eV": 4.037, "highest_filled_state_shares": {"O": 0.93, "Si": 0.02, "Hf": 0.01, "La": 0.01, "Ba": 0.03}, "lowest_empty_state_shares": {"O": 0.39, "Si": 0.0, "Hf": 0.61, "La": 0.0, "Ba": 0.0}, "threshold_shift_V": -0.981, "largest_force_left_eV_per_angstrom": 0.095, "dopants": {"Ba": {"effective_coordination_number": 6.45, "oxygen_bond_angstrom": 2.753, "share_of_its_oxygens_on_Si": 0.86, "share_of_its_oxygens_on_Hf": 0.07}, "La": {"effective_coordination_number": 5.62, "oxygen_bond_angstrom": 2.453, "share_of_its_oxygens_on_Si": 0.44, "share_of_its_oxygens_on_Hf": 0.67}}, "Si_O_Si_bridges": 41, "oxygens_on_one_Si": 14, "O_O_bonds": 0}, "structure_from_the_learned_potentials": {"cell_angstrom": [10.5, 10.5, 30.0], "elements": "O O Si O Si Si Si O O O O Si O O O O O O O Si O Si O Si O Si Si O O Si O Si O O O O O Si O O Si O Si Si O O Si O O O O Si Si O O O Si O Si O O O O O O O O Si O Si Si O Hf O O Hf O Hf O O Hf O Hf O O O O O Hf Hf O O Hf O O O O Hf O O Hf O O O O O O O Hf Hf O O O O Hf O Hf O Hf Hf O O Hf Hf Hf O O Hf O O Hf O Hf O O O O Hf O Hf O O O O O La La O La O La O Ba O La O O O O Ba O La O", "tags": "0111000110110110100101010110110110111100010001011111101100011000100111012211111112222121122112112121121111221221212222211222112122222111221121211111111111111111111", "positions_angstrom": [[1.367, 3.552, 9.084], [4.02, 7.895, 10.691], [6.786, 5.003, 9.606], [4.863, 6.851, 12.897], [2.68, 0.043, 7.289], [1.785, 3.06, 7.588], [7.221, 2.867, 5.973], [1.233, 10.271, 17.21], [5.798, 0.674, 11.135], [1.906, 1.447, 7.521], [8.469, 9.453, 21.248], [4.685, 6.528, 11.347], [5.672, 4.278, 8.676], [8.651, 2.679, 12.523], [3.467, 5.409, 11.221], [3.459, 10.0, 8.635], [4.37, 2.937, 11.273], [0.466, 3.497, 6.663], [2.461, 7.602, 8.615], [7.618, 3.109, 13.693], [6.526, 1.433, 5.572], [8.872, 9.02, 12.651], [8.234, 2.994, 7.325], [7.211, 0.067, 10.488], [9.153, 5.465, 6.595], [8.083, 6.347, 14.073], [9.958, 5.712, 16.372], [6.089, 9.77, 6.806], [6.18, 2.405, 13.191], [5.216, 0.937, 16.35], [8.081, 5.749, 8.914], [0.851, 10.086, 10.755], [3.446, 3.998, 13.517], [5.876, 3.805, 6.186], [2.249, 9.68, 11.312], [8.213, 1.316, 10.326], [6.013, 6.072, 10.552], [0.833, 2.826, 10.429], [10.291, 7.312, 7.908], [7.688, 7.738, 7.384], [4.943, 3.433, 7.497], [9.478, 6.205, 14.886], [8.811, 6.591, 7.716], [9.366, 3.856, 6.443], [3.839, 0.305, 6.142], [4.401, 7.924, 15.762], [5.399, 0.698, 6.538], [1.736, 3.438, 11.637], [7.303, 3.821, 10.576], [7.627, 9.523, 11.681], [10.224, 9.382, 11.809], [8.478, 2.795, 10.927], [5.068, 1.767, 12.151], [5.242, 8.067, 8.596], [3.854, 0.987, 12.927], [9.847, 3.432, 10.426], [3.756, 8.474, 9.167], [8.5, 3.417, 5.054], [6.584, 8.789, 7.973], [7.492, 4.792, 13.74], [8.553, 7.38, 12.834], [1.533, 9.385, 6.993], [3.312, 3.668, 7.286], [7.314, 9.8, 9.022], [0.144, 4.224, 16.123], [0.505, 9.265, 9.386], [5.182, 1.82, 7.728], [2.797, 0.753, 14.238], [8.308, 2.528, 15.02], [3.264, 3.945, 11.926], [1.046, 8.33, 8.172], [0.697, 1.211, 10.522], [8.492, 9.639, 23.412], [4.994, 0.575, 24.939], [6.93, 7.034, 14.954], [1.451, 10.329, 19.18], [10.033, 9.27, 19.192], [5.015, 5.463, 19.356], [8.492, 4.214, 21.289], [4.969, 9.392, 21.247], [10.125, 2.877, 20.801], [10.24, 5.507, 23.13], [1.488, 4.388, 23.416], [3.242, 0.251, 23.127], [3.241, 5.498, 23.121], [0.11, 1.196, 19.828], [10.242, 0.256, 23.119], [6.99, 6.867, 19.126], [1.855, 4.126, 14.959], [6.742, 6.974, 24.512], [1.49, 0.573, 24.94], [6.804, 4.258, 19.285], [4.961, 0.277, 19.603], [1.488, 3.015, 24.89], [3.658, 3.919, 19.158], [8.44, 1.673, 20.987], [4.987, 3.017, 24.894], [8.583, 5.543, 19.583], [3.24, 2.973, 22.934], [5.115, 6.896, 20.864], [6.742, 2.855, 20.798], [8.489, 5.827, 24.946], [3.037, 6.479, 19.507], [1.502, 3.77, 21.128], [4.518, 0.681, 17.772], [3.97, 0.59, 15.34], [10.241, 8.23, 22.933], [6.741, 8.228, 22.929], [6.783, 8.095, 20.779], [10.242, 6.977, 24.518], [4.992, 5.825, 24.935], [5.186, 5.956, 17.442], [10.242, 2.98, 22.932], [8.417, 6.908, 21.15], [3.242, 6.972, 24.509], [3.242, 8.224, 22.925], [10.243, 1.723, 24.514], [6.743, 0.256, 23.122], [6.742, 1.721, 24.517], [3.39, 2.878, 20.819], [2.854, 1.147, 19.943], [8.493, 0.573, 24.94], [1.491, 9.638, 23.411], [3.242, 1.722, 24.518], [10.087, 8.077, 20.801], [5.043, 4.193, 21.298], [8.491, 8.269, 24.886], [3.386, 8.02, 20.73], [4.991, 8.266, 24.883], [8.494, 3.015, 24.888], [4.991, 4.384, 23.415], [6.742, 5.503, 23.124], [8.492, 4.39, 23.418], [6.718, 9.509, 19.236], [8.916, 0.99, 17.547], [6.758, 1.55, 19.156], [1.494, 8.267, 24.884], [4.993, 9.638, 23.412], [1.49, 9.024, 21.08], [8.54, 0.306, 19.455], [1.494, 5.826, 24.941], [5.081, 1.671, 21.061], [6.736, 2.976, 22.937], [2.972, 4.261, 16.436], [2.19, 6.104, 14.6], [6.415, 8.04, 17.11], [7.654, 3.02, 17.282], [8.678, 5.574, 17.374], [1.58, 4.934, 18.516], [3.338, 9.205, 19.113], [2.299, 8.344, 16.305], [0.64, 6.654, 16.964], [1.786, 7.565, 12.507], [10.467, 6.416, 19.768], [4.678, 5.632, 15.139], [2.016, 9.813, 14.297], [9.828, 3.866, 19.104], [6.309, 10.251, 16.071], [5.754, 2.452, 16.225], [5.59, 9.248, 13.738], [8.9, 9.734, 14.081], [10.038, 0.705, 15.556], [1.708, 1.939, 14.553]]}, "structure_after_r2SCAN": {"cell_angstrom": [10.5, 10.5, 30.0], "elements": "O O Si O Si Si Si O O O O Si O O O O O O O Si O Si O Si O Si Si O O Si O Si O O O O O Si O O Si O Si Si O O Si O O O O Si Si O O O Si O Si O O O O O O O O Si O Si Si O Hf O O Hf O Hf O O Hf O Hf O O O O O Hf Hf O O Hf O O O O Hf O O Hf O O O O O O O Hf Hf O O O O Hf O Hf O Hf Hf O O Hf Hf Hf O O Hf O O Hf O Hf O O O O Hf O Hf O O O O O La La O La O La O Ba O La O O O O Ba O La O", "tags": "0111000110110110100101010110110110111100010001011111101100011000100111012211111112222121122112112121121111221221212222211222112122222111221121211111111111111111111", "positions_angstrom": [[1.367, 3.552, 9.084], [4.028, 7.876, 10.677], [6.794, 4.995, 9.607], [4.879, 6.847, 12.87], [2.68, 0.043, 7.289], [1.785, 3.06, 7.588], [7.221, 2.867, 5.973], [1.358, 10.302, 17.166], [5.861, 0.684, 11.113], [1.906, 1.447, 7.521], [8.608, 9.462, 21.173], [4.695, 6.517, 11.327], [5.672, 4.278, 8.676], [8.687, 2.614, 12.471], [3.49, 5.39, 11.188], [3.459, 10.0, 8.635], [4.422, 2.936, 11.223], [0.466, 3.497, 6.663], [2.461, 7.602, 8.615], [7.685, 3.093, 13.646], [6.526, 1.433, 5.572], [8.94, 9.003, 12.627], [8.234, 2.994, 7.325], [7.264, 0.08, 10.473], [9.153, 5.465, 6.595], [8.168, 6.33, 14.0], [10.057, 5.744, 16.304], [6.089, 9.77, 6.806], [6.227, 2.424, 13.162], [5.323, 0.943, 16.284], [8.081, 5.749, 8.914], [0.893, 10.085, 10.742], [3.522, 3.963, 13.48], [5.876, 3.805, 6.186], [2.31, 9.676, 11.246], [8.262, 1.322, 10.244], [6.034, 6.07, 10.545], [0.856, 2.819, 10.432], [10.291, 7.312, 7.908], [7.688, 7.738, 7.384], [4.943, 3.433, 7.497], [9.572, 6.205, 14.806], [8.811, 6.591, 7.716], [9.366, 3.856, 6.443], [3.839, 0.305, 6.142], [4.498, 7.93, 15.71], [5.399, 0.698, 6.538], [1.784, 3.412, 11.625], [7.328, 3.808, 10.555], [7.706, 9.558, 11.673], [10.295, 9.377, 11.806], [8.512, 2.786, 10.884], [5.123, 1.778, 12.117], [5.242, 8.067, 8.596], [3.907, 0.986, 12.869], [9.882, 3.458, 10.433], [3.756, 8.474, 9.167], [8.5, 3.417, 5.054], [6.584, 8.789, 7.973], [7.592, 4.778, 13.656], [8.614, 7.361, 12.755], [1.533, 9.385, 6.993], [3.312, 3.668, 7.286], [7.314, 9.8, 9.022], [0.241, 4.256, 16.091], [0.505, 9.265, 9.386], [5.182, 1.82, 7.728], [2.883, 0.756, 14.193], [8.408, 2.528, 14.959], [3.313, 3.926, 11.895], [1.046, 8.33, 8.172], [0.714, 1.208, 10.512], [8.635, 9.643, 23.336], [5.137, 0.578, 24.864], [7.014, 7.012, 14.88], [1.596, 10.346, 19.134], [10.172, 9.272, 19.127], [5.141, 5.472, 19.302], [8.632, 4.227, 21.216], [5.101, 9.402, 21.167], [10.261, 2.889, 20.727], [10.382, 5.51, 23.055], [1.63, 4.391, 23.34], [3.385, 0.255, 23.052], [3.383, 5.502, 23.046], [0.25, 1.204, 19.774], [10.385, 0.26, 23.044], [7.101, 6.859, 19.076], [1.933, 4.104, 14.923], [6.885, 6.978, 24.437], [1.633, 0.577, 24.865], [6.938, 4.259, 19.214], [5.113, 0.288, 19.532], [1.63, 3.019, 24.814], [3.794, 3.92, 19.086], [8.581, 1.686, 20.922], [5.13, 3.02, 24.818], [8.707, 5.559, 19.518], [3.382, 2.976, 22.858], [5.244, 6.911, 20.801], [6.88, 2.862, 20.729], [8.632, 5.83, 24.871], [3.159, 6.472, 19.466], [1.639, 3.775, 21.038], [4.638, 0.687, 17.71], [4.063, 0.623, 15.282], [10.383, 8.233, 22.858], [6.884, 8.232, 22.854], [6.915, 8.104, 20.706], [10.384, 6.98, 24.443], [5.134, 5.829, 24.86], [5.289, 5.972, 17.386], [10.385, 2.984, 22.857], [8.551, 6.921, 21.076], [3.385, 6.975, 24.433], [3.384, 8.228, 22.849], [10.385, 1.727, 24.438], [6.886, 0.259, 23.047], [6.885, 1.725, 24.442], [3.526, 2.882, 20.742], [3.0, 1.148, 19.881], [8.635, 0.577, 24.864], [1.634, 9.642, 23.336], [3.384, 1.725, 24.442], [10.225, 8.083, 20.73], [5.182, 4.203, 21.221], [8.633, 8.272, 24.81], [3.517, 8.029, 20.658], [5.133, 8.27, 24.808], [8.636, 3.019, 24.812], [5.133, 4.387, 23.339], [6.885, 5.506, 23.048], [8.634, 4.394, 23.342], [6.857, 9.507, 19.155], [9.055, 0.997, 17.496], [6.902, 1.546, 19.101], [1.636, 8.27, 24.809], [5.135, 9.641, 23.336], [1.627, 9.04, 21.016], [8.684, 0.313, 19.404], [1.636, 5.829, 24.866], [5.22, 1.684, 20.986], [6.879, 2.98, 22.861], [3.06, 4.244, 16.383], [2.288, 6.067, 14.546], [6.537, 8.024, 17.037], [7.783, 3.011, 17.235], [8.776, 5.624, 17.304], [1.694, 4.937, 18.466], [3.458, 9.189, 19.023], [2.403, 8.378, 16.277], [0.725, 6.704, 16.891], [1.838, 7.566, 12.522], [10.596, 6.422, 19.698], [4.739, 5.629, 15.088], [2.113, 9.812, 14.256], [9.949, 3.866, 19.025], [6.395, 10.246, 15.983], [5.88, 2.451, 16.167], [5.644, 9.238, 13.691], [8.996, 9.668, 14.078], [10.162, 0.683, 15.508], [1.779, 1.929, 14.503]]}, "run_times": ["melt and quench of 2 cells with the learned potential PET-MAD, 64 runs (163 atoms): 2,052 to 6,384 s each on 4 vCPUs (AMD EPYC, Intel Xeon).", "r²SCAN relaxation, 128 runs (163 atoms): 150 to 1,364 s each on 16 vCPUs (AMD EPYC, Intel Xeon).", "HSE06 single point, 4 runs (163 atoms): 572 to 714 s each on 16 vCPUs (AMD EPYC)."]}